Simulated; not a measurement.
{"formula": "Ni3Pb2Se2", "space_group": "R-3m", "property": "magnetic ground state among collinear orders", "method": {"name": "r²SCAN", "program": "dft", "known_error": "On metals of V to Ni other than oxides and halides in our tests, it told rightly whether a magnet has a net moment or is an antiferromagnet in 82 of 96, made strong magnets' net moments 14% too large on average, and gave moments to 13 of 22 that have no magnetic order. Its competing phases and elements may have used any of our builds. Put on one zero, their energies agreed within 0.13 meV per atom in nine of ten, but about one magnetic run in fifty ended in another state."}, "notes": ["The moments are spins alone, and a site's is that within a sphere whose radius is about 0.4 of its atom's shortest bond.", "The values with spin–orbit coupling rest on a further run, with no atom moved and the spins started along c. All the others leave it out.", "Moments that are too large can reverse the polarisation's sign, as they do in iron.", "In our tests r²SCAN made most magnetic metals' net moments too large, a few by over half. A weak moment can be several times too large, and even a large one may not be real."], "caution": "Some of these results are doubtful; see the notes after them.", "values": {"magnetic_order": "ferromagnetic", "kind_of_order_is_decided_in_this_method": false, "net_moment_μB_per_formula_unit": 0.31, "magnetisation_T": 0.028, "site_moments_μB": {"Ni": 0.11}, "spin_polarisation_at_fermi_level_percent": -42, "with_spin_orbit": {"sizes_of_spin_moments_μB": {"Ni": 0.0}, "net_spin_moment_μB_per_formula_unit": 0.0}, "without_it_on_the_same_k_points": {"sizes_of_spin_moments_μB": {"Ni": 0.17}, "net_spin_moment_μB_per_formula_unit": 0.5}, "list_of_orders": [{"order": "parallel spins", "energy_meV_per_magnetic_atom": 0}, {"order": "no moments", "energy_meV_per_magnetic_atom": 1.6}]}, "structure": {"cell": {"a": 5.657, "c": 14.326}, "sites": [["Ni", "9d", 0.5, 0, 0.5], ["Pb", "3a", 0, 0, 0], ["Pb", "3b", 0, 0, 0.5], ["Se", "6c", 0, 0, 0.2782]], "relaxed_in": "r²SCAN", "starting_structure": "a measured one from the Crystallography Open Database"}, "ground_state": {"method": "r²SCAN", "program": "dft", "energy_above_hull_meV_per_atom": 115}, "notes_on_the_results": {"notes": ["By their coarse meshes of k-points, the list's energies can be several meV off.", "The polarisation is averaged over about 0.1 eV, and is negative since it favours the minority spin.", "The magnetic order is undecided, since the lowest states are too close to rank with confidence. One of them has no moments, and the values are for another. DFT often gives a metal weak moments that the real one lacks, so this one's may not be real.", "This is the lowest state found from seven collinear starts. The list's distances and energies, per Ni, are from rougher runs with fewer k-points, on the structure relaxed from parallel spins. With the full k-points, and relaxed only where that promised a gain, the best other state lies 1.1 meV per Ni higher.", "Its states at the Fermi level have no value with spin–orbit coupling, since the ground state and the further runs with it and without it don't all have the same net moment, which may or may not be the coupling's doing.", "The moments vanish in a run with spin–orbit coupling, so the magnetic order that is given may exist only without it."]}}